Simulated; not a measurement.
{"material": "amorphous Ta₃₉Hf₃₁Ti₂₁Zr₉ oxide", "family": "amorphous high-κ oxides", "design": {"base": "Ta", "second": "Zr", "second_percent": 9, "third": "Hf", "third_percent": 31, "fourth": "Ti", "fourth_percent": 21, "nitrogen": 0}, "nominal_atomic_percent": {"Hf": 9.7, "O": 68.7, "Ta": 12.21, "Ti": 6.57, "Zr": 2.82}, "method": "One cell of this glass, which learned potentials quenched from the melt and DFT then relaxed. One cell's values scatter about the glass's. Springs kept the hot anions from pairing. So fast a quench leaves more disorder than a real glass has, and the composition may really crystallise or unmix. VASP then calculated the cells in r²SCAN+rVV10 at one k-point, without spin. A cell counts as relaxed if no force is over 0.15 eV/Å. A learned potential proposes how the ions follow a strain or a field, and directions in which it slides are pinned. That can leave one cell's modulus a fifth too high. The moduli are Voigt's averages, an upper bound. Neighbours are counted within 1.32 times the cation's usual distance to its three nearest anions, and their means are over the cations. The mean bond length averages each kind of bond's median. The formation energy is from the elements' crystals and molecules, whose runs had their own cutoff and k-meshes, with no correction. The electrons' responses are plain r²SCAN's. The spectrum is of independent electrons on a finer mesh, with the empty bands raised by HSE06's shift. Tauc's line is fitted where α is 30,000 to 200,000 per cm, and no gap is given where it ends well below the cells' lowest transitions. The index is at 633 nm, from ε∞ in a finite field, with that spectrum's dispersion.", "check_against_measurements": {"summary": "Against measurements on dense films and bulk glasses of oxides and oxynitrides, this method's mean error, and its root-mean-square error in a change, were: density 1% low and 5% (45 cases); Young's modulus 18% low and 21% (29 cases); index 1% high and 3% (34 cases); dielectric constant κ 3% low and 37% (76 cases); Tauc gap 13% low and 23% (31 cases, and 1 with no value). Over amorphous materials of all sorts, they were 1% high and 2% for 50 bond lengths, and 1% high and 13% for 53 coordination numbers. No formation energy or thermal conductivity was compared.", "properties": {"density": {"bar": "met", "least_change_taken_as_resolved": "12%"}, "Young's modulus": {"bar": "missed, with an error in a change of 21% (23% among films), against a bar of 11% and 64% for predicting no change", "least_change_taken_as_resolved": "26%"}, "refractive index": {"bar": "missed, with an error in a change of 4.1% among films, against a bar of 3.5% and 19% for predicting no change", "least_change_taken_as_resolved": "7%"}, "dielectric constant κ": {"bar": "missed, with an error in a change of 37% (45% among films), against a bar of 15% and 90% for predicting no change", "least_change_taken_as_resolved": "57%"}, "Tauc gap": {"bar": "missed, with an error in a change of 23%, against a bar of 9% and 39% for predicting no change", "least_change_taken_as_resolved": "26%"}, "mean bond length": {"bar": "missed, with an error in a change of 2.7% among films, against a bar of 2% and 22% for predicting no change", "least_change_taken_as_resolved": "4%"}, "mean coordination number": {"bar": "missed, with an error in a change of 13% (15% among films), against a bar of 10% and 69% for predicting no change", "least_change_taken_as_resolved": "17%"}}}, "atoms_in_the_cell": {"Hf": 10, "O": 68, "Ta": 12, "Ti": 6, "Zr": 3}, "density_g_per_cm3": 7.361, "youngs_modulus_gpa": 124.57, "mean_coordination": 5.935, "mean_bond_length_angstrom": 2.033, "formation_energy_ev_per_atom": -3.327, "bulk_modulus_gpa": 108.507, "shear_modulus_gpa": 47.595, "failures": [], "structure_from_the_learned_potential": {"cubic_cell_side_angstrom": 10.83, "positions_angstrom": {"Hf": [[7.265, 1.576, 0.4], [9.257, 10.191, 2.271], [1.283, 2.983, 9.623], [9.899, 3.426, 1.344], [6.971, 4.718, 10.408], [6.572, 10.636, 4.465], [7.831, 8.432, 10.205], [3.338, 5.572, 9.215], [0.84, 10.001, 5.111], [4.685, 6.192, 1.476]], "O": [[2.769, 1.778, 10.611], [6.971, 6.852, 6.598], [5.389, 10.158, 6.069], [7.205, 4.042, 8.249], [10.389, 9.541, 3.689], [6.146, 8.514, 0.519], [4.687, 7.74, 5.489], [0.645, 5.487, 2.995], [3.281, 0.692, 8.041], [8.885, 8.096, 1.255], [6.851, 6.013, 1.252], [5.934, 4.255, 5.469], [0.675, 2.997, 7.631], [10.646, 10.083, 0.717], [1.036, 7.987, 2.244], [5.891, 2.763, 10.353], [5.134, 5.475, 10.315], [0.905, 3.757, 4.987], [7.28, 1.434, 5.666], [7.318, 8.847, 8.256], [7.688, 9.368, 5.723], [5.931, 1.687, 7.85], [6.039, 0.525, 1.623], [8.876, 3.236, 6.128], [0.345, 7.07, 0.127], [9.528, 9.393, 9.148], [8.004, 10.36, 0.169], [7.874, 3.479, 0.88], [5.031, 1.376, 4.174], [10.118, 3.746, 10.055], [2.569, 9.555, 4.069], [9.331, 1.429, 0.948], [3.235, 3.558, 8.931], [7.015, 3.194, 3.476], [2.811, 2.376, 3.124], [10.388, 8.765, 6.31], [1.062, 3.171, 0.937], [7.512, 9.228, 3.073], [1.294, 5.093, 9.427], [4.72, 4.361, 2.155], [8.928, 6.619, 3.355], [8.227, 0.752, 3.405], [9.905, 2.956, 3.364], [3.75, 8.385, 1.654], [3.324, 0.203, 1.851], [0.64, 5.817, 6.126], [2.164, 0.879, 5.001], [0.719, 1.036, 2.488], [2.984, 6.416, 0.245], [3.358, 4.469, 4.792], [2.11, 7.363, 5.122], [4.636, 5.564, 7.655], [4.919, 9.771, 3.434], [4.662, 10.676, 10.205], [4.787, 8.561, 8.227], [8.946, 0.47, 7.305], [2.239, 9.213, 10.231], [10.714, 7.198, 8.437], [0.408, 1.147, 9.479], [8.258, 6.371, 9.822], [2.549, 7.156, 8.173], [8.225, 1.569, 9.354], [9.738, 5.404, 0.97], [1.821, 9.354, 6.938], [9.69, 5.073, 7.96], [10.572, 0.962, 5.161], [5.625, 7.201, 3.11], [3.194, 6.392, 3.11]], "Ta": [[10.508, 4.12, 6.653], [4.904, 9.956, 1.075], [8.837, 9.488, 7.192], [1.089, 7.505, 7.093], [6.27, 5.217, 6.97], [1.888, 5.543, 4.425], [7.663, 2.059, 7.531], [9.859, 0.175, 10.18], [7.49, 7.375, 2.511], [0.815, 2.047, 4.128], [3.82, 8.051, 3.914], [10.274, 5.72, 9.807]], "Ti": [[2.155, 1.713, 1.509], [8.287, 2.392, 4.302], [10.491, 6.816, 2.058], [1.97, 7.956, 0.655], [3.534, 0.408, 3.732], [5.844, 8.583, 6.781]], "Zr": [[4.908, 3.447, 3.872], [3.174, 9.644, 8.518], [4.342, 1.838, 9.225]]}}, "structure_relaxed_by_dft": {"cubic_cell_side_angstrom": 10.813, "positions_angstrom": {"Hf": [[7.255, 1.565, 0.417], [9.254, 10.17, 2.254], [1.297, 2.99, 9.61], [9.885, 3.428, 1.333], [6.95, 4.7, 10.386], [6.564, 10.617, 4.427], [7.816, 8.417, 10.197], [3.343, 5.58, 9.185], [0.836, 9.994, 5.111], [4.671, 6.198, 1.456]], "O": [[2.769, 1.766, 10.599], [7.0, 6.886, 6.63], [5.35, 10.159, 6.033], [7.175, 4.043, 8.235], [10.37, 9.515, 3.689], [6.141, 8.479, 0.562], [4.699, 7.715, 5.485], [0.626, 5.465, 2.996], [3.266, 0.701, 8.034], [8.879, 8.073, 1.243], [6.842, 5.993, 1.237], [5.98, 4.323, 5.397], [0.686, 2.986, 7.624], [10.633, 10.05, 0.699], [1.038, 7.964, 2.266], [5.89, 2.757, 10.354], [5.122, 5.482, 10.286], [0.902, 3.748, 4.977], [7.273, 1.412, 5.643], [7.273, 8.87, 8.267], [7.646, 9.359, 5.714], [5.93, 1.68, 7.83], [6.054, 0.499, 1.677], [8.845, 3.226, 6.124], [0.352, 7.082, 0.118], [9.499, 9.366, 9.137], [7.996, 10.34, 0.193], [7.88, 3.47, 0.857], [5.012, 1.377, 4.169], [10.117, 3.733, 10.031], [2.555, 9.541, 4.066], [9.329, 1.428, 0.929], [3.246, 3.562, 8.944], [7.0, 3.148, 3.433], [2.756, 2.357, 3.121], [10.37, 8.739, 6.305], [1.066, 3.162, 0.938], [7.503, 9.214, 3.065], [1.305, 5.101, 9.41], [4.698, 4.36, 2.142], [8.912, 6.615, 3.356], [8.235, 0.748, 3.389], [9.891, 2.956, 3.349], [3.75, 8.358, 1.69], [3.321, 0.2, 1.858], [0.678, 5.784, 6.145], [2.154, 0.883, 5.008], [0.681, 1.009, 2.471], [2.979, 6.435, 0.232], [3.363, 4.446, 4.8], [2.113, 7.347, 5.128], [4.63, 5.553, 7.61], [4.901, 9.749, 3.425], [4.714, 10.694, 10.207], [4.774, 8.561, 8.225], [8.925, 0.451, 7.28], [2.286, 9.255, 10.274], [10.678, 7.182, 8.422], [0.428, 1.144, 9.46], [8.245, 6.366, 9.8], [2.536, 7.195, 8.188], [8.219, 1.545, 9.341], [9.735, 5.404, 0.953], [1.805, 9.36, 6.932], [9.664, 5.043, 7.947], [10.557, 0.967, 5.162], [5.612, 7.167, 3.115], [3.17, 6.368, 3.101]], "Ta": [[10.498, 4.1, 6.637], [4.891, 9.942, 1.101], [8.8, 9.446, 7.19], [1.079, 7.5, 7.074], [6.286, 5.238, 6.94], [1.885, 5.52, 4.421], [7.666, 2.049, 7.51], [9.843, 0.184, 10.146], [7.462, 7.36, 2.499], [0.809, 2.052, 4.097], [3.801, 8.028, 3.913], [10.257, 5.714, 9.777]], "Ti": [[2.13, 1.678, 1.485], [8.277, 2.379, 4.293], [10.465, 6.81, 2.062], [1.948, 7.954, 0.658], [3.516, 0.409, 3.747], [5.823, 8.598, 6.765]], "Zr": [[4.909, 3.451, 3.86], [3.155, 9.63, 8.509], [4.349, 1.834, 9.202]]}}, "run_times": ["melt and quench on the learned potential PET-MAD-S 1.6 (with VASP's single points, to correct its pressure), 6 runs (96 to 102 atoms): 9,287 to 11,154 s each on 4 vCPUs (AMD EPYC).", "r²SCAN+rVV10 relaxation in VASP, 6 runs (96 to 102 atoms): 409 to 2,057 s each on 16 vCPUs (AMD EPYC, Intel Xeon).", "r²SCAN response to a field in VASP, 4 runs (99 to 102 atoms): 2,194 to 2,755 s each on 16 vCPUs (AMD EPYC, Intel Xeon).", "r²SCAN+rVV10 force constants in VASP, 4 runs (99 to 102 atoms): 931 to 1,321 s each on 16 vCPUs (AMD EPYC, Intel Xeon).", "r²SCAN+rVV10 elastic constants in VASP, 5 runs (99 to 102 atoms): 1,174 to 2,902 s each on 16 vCPUs (AMD EPYC, Intel Xeon).", "HSE06 levels in VASP, 4 runs (99 to 102 atoms): 168 to 408 s each on 16 vCPUs (AMD EPYC, Intel Xeon).", "r²SCAN optical spectrum in VASP, 4 runs (99 to 102 atoms): 608 to 1,154 s each on 16 vCPUs (AMD EPYC, Intel Xeon).", "r²SCAN+rVV10 elastic constants in VASP, with no result: 919 s on 16 vCPUs (Intel Xeon)."]}